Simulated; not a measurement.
{"formula": "Fe6IrPt", "space_group": "P4/mmm", "property": "electric field gradients and quadrupole couplings", "method": {"name": "r²SCAN", "program": "dft", "known_error": "These runs use the DFT code's usual PAW data, as the ground state did."}, "notes": ["The gradients are for atoms at rest. Vzz is the tensor's principal value of largest size. A coupling is the size of eQVzz/h, for the isotope's tabulated quadrupole moment Q (Stone, IAEA, INDC(NDS)-0833, 2021). A site's number counts its element's sites in the structure's order.", "Spin–orbit coupling is left out, which can move the gradients at and beside Ir and Pt. In our tests it moved some heavy elements' by next to nothing, and Bi's in Bi₂Se₃ by over half.", "We haven't compared a gradient at Pt with measurement, so the known error doesn't cover it.", "The gradients are those of the magnetic state, whose order, uneven filling of the orbitals or slight distortion can give a site a gradient or an asymmetry that the structure's symmetry forbids. Where it makes a site's atoms differ, the largest is given. An NQR line leaves out the hyperfine field of that order, which would split it.", "The remaining notes are on the crystal's structure and ground state.", "r²SCAN puts the magnetic metals Cr, Fe and Co too low in energy beside many of their compounds, so one that has been made can seem unstable, most of all where that element is among its competing phases.", "The magnetic orders were compared without spin–orbit coupling, which is strong on Ir, and can change which is lowest.", "r²SCAN can give a metal moments that are too large, or that the real one lacks, and can choose the wrong order."], "caution": "Some of these results are doubtful; see the notes after them.", "values": {"sites": {"Fe1": {"Vzz_1e21_V_per_m2": 1.44, "asymmetry": 0.82}, "Fe2": {"Vzz_1e21_V_per_m2": -0.98, "asymmetry": 0.9}, "Ir": {"Vzz_1e21_V_per_m2": 6.13, "asymmetry": 0.0, "Vzz_axis": "along c", "isotope": "191Ir", "quadrupole_coupling_size_MHz": 121, "highest_NQR_line_MHz": 60.5}, "Pt": {"Vzz_1e21_V_per_m2": 11.1, "asymmetry": 0.0}}}, "structure": {"cell": {"a": 5.902, "c": 2.958}, "sites": [["Fe", "2e", 0, 0.5, 0.5], ["Fe", "4j", 0.2481, 0.2481, 0], ["Ir", "1b", 0, 0, 0.5], ["Pt", "1d", 0.5, 0.5, 0.5]], "relaxed_in": "r²SCAN", "starting_structure": "a calculated one from the Alexandria database"}, "ground_state": {"method": "r²SCAN", "program": "dft", "energy_above_hull_meV_per_atom": 19, "magnetic_order": "ferromagnetic"}, "notes_on_the_results": {"notes": ["By Löwdin's projections in the DFT code, Ir's d orbitals hold 8.14 electrons, and dxy + dx²−y² − (dxz + dyz)/2 − dz² is +0.06, with z along the axis of Vzz. These counts move charge from anions to cations, so they compare only between sites with like neighbours, and to about 0.03 electron. A positive imbalance makes Vzz more positive, but uneven p orbitals, which aren't counted, often outweigh it.", "The gradient at Pt is what is left of large parts that cancel.", "The gradient at Ir is less sure than the known error says.", "At Fe1, Fe2 and Pt, a coarser mesh of k-points may change the gradient by up to a quarter, or by 0.04 × 10²¹ V/m² where it is small.", "Where the asymmetry is near 1, Vzz's sign and axis say little."]}, "run_times": {"this_property": ["r²SCAN single point with electric field gradients (8 atoms, 3,872 k-points, spin-polarised): 43 s on 16 vCPUs (Intel Xeon).", "r²SCAN single point with electric field gradients on a coarser k-mesh as a check (8 atoms, 1,782 k-points, spin-polarised): 1.8 min on 4 vCPUs (Intel Xeon).", "r²SCAN single point (8 atoms, 792 k-points, spin-polarised): 77 s on 4 vCPUs (AMD EPYC).", "Together these used 24 vCPU-minutes."]}}